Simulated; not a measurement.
{"formula": "CaRh2Sn2", "space_group": "P4/nmm", "property": "surface energy and work function", "of": {"face": "(1 0 1)", "terminations": ["2 Ca, with RhSn at 1.03 Å beneath it as cut", "RhSn, with RhSn at 0.53 Å and RhSn at 1.52 Å beneath it as cut"]}, "method": {"name": "r²SCAN on a slab", "program": "dft", "known_error": "In our r²SCAN tests, work functions were 0.2 eV too low on average and up to 0.7 (37 faces of 16 crystals), and five elements' mean surface energies within 21% of measurement; compounds' are untested."}, "notes": ["The surface stress is rough: in our test on one face of a metal, it went from 0.8 to 1.9 N/m with the mesh and the thickness.", "The cut breaks 15.4 Ca–Rh (3.42 to 3.43 Å), 15.4 Ca–Sn (3.38 to 3.55 Å), 7.7 Rh–Sn (2.61 to 2.64 Å), 3.9 Rh–Rh (3.15 Å) and 3.9 Sn–Sn (3.15 Å) bonds per nm², for the two new faces together.", "The slab's two sides differ, so its energy and stress are their means, and any pair of numbers is in the order of the terminations.", "The slab is bare and stoichiometric. A learned potential (PET-OMat) chose its cut and starting positions, from which r²SCAN relaxed it, with its middle held. A reconstruction may have been missed, and no other thickness was tried.", "The values leave out spin–orbit coupling."], "structure": {"origin_choice": 2, "cell": {"a": 4.451, "c": 10.752}, "sites": [["Ca", "2c", 0.25, 0.25, 0.2426], ["Rh", "2a", 0.75, 0.25, 0], ["Rh", "2c", 0.25, 0.25, 0.6324], ["Sn", "2b", 0.75, 0.25, 0.5], ["Sn", "2c", 0.25, 0.25, 0.8729]], "relaxed_in": "r²SCAN", "starting_structure": "a calculated one from the Alexandria database", "slab": {"atoms": 30, "thickness_A": 12.3, "surface_cell": {"a": 4.45, "b": 11.64, "gamma": 90.0}}}, "values": {"mean_surface_energy_J_per_m2": 1.11, "work_function_eV": [2.73, 4.58], "mean_tensile_surface_stress_averaged_over_directions_N_per_m": 0.7, "outer_atoms_move_out_from_slab_middle_A": [{"Ca": {"least": -0.5, "greatest": -0.38}}, {"Rh": -0.61, "Sn": 0.15}]}, "ground_state": {"method": "r²SCAN", "program": "dft", "energy_above_hull_meV_per_atom": 0, "magnetic_order": "none"}, "notes_on_the_results": {"notes": ["Another cut of this face gives 1.1 J/m².", "Another cut of this face gives 1.11 J/m²."]}, "run_times": {"this_property": ["The learned potential PET-OMat, first guess at the structure, which DFT may not use (10 atoms): 7 s on 4 vCPUs (AMD EPYC).", "The learned potential PET-OMat, screening and relaxations of candidate slabs, 3 runs (at most 112 atoms): from 31 s (1 face) to 7.0 min (13 faces) on 16 vCPUs (AMD EPYC), summing to 9.2 min.", "r²SCAN relaxation in a fixed cell, 6 runs (cell with vacuum): from 10 s (10 atoms, 81 k-points, 4 steps) to 2.0 min (30 atoms, 36 k-points, 5 steps) on 16 vCPUs, summing to 6.1 min.", "r²SCAN single point (10 atoms, 169 k-points, cell with vacuum): 19 s on 4 vCPUs (AMD EPYC).", "r²SCAN single point, 9 runs: from 14 s (10 atoms, 1,183 k-points) to 54 s (30 atoms, 65 k-points, cell with vacuum) on 16 vCPUs, summing to 4.8 min.", "Together these used 5.4 vCPU-hours.", "These runs were for 6 cuts of its faces together."]}}